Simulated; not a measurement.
{"formula": "Mg2Pd6Au", "space_group": "P4_2/mnm", "property": "orbital make-up of the electronic states", "method": {"name": "r²SCAN, with Löwdin's projections of the states", "program": "our DFT code", "known_error": "In our tests on 61 crystals, our DFT code and VASP agreed within 0.05 eV on a centre and 1 point on a share nine times in ten, but another choice of orbitals often changes a share by 10 to 60% of itself, and typically moves a centre by 0.1 eV, or by 0.3 for an early metal's d and 0.7 for a metal's p."}, "notes": ["Our DFT code projects the states on free atoms' orbitals, made orthogonal by Löwdin's method, and our own script averages over energy, so counts and shares are approximate.", "A shell's centre is the mean energy of the middle 80% of its filled states, over all its element's atoms, and its marks are the means around their 10% and 90% points. Its count includes its share of the bonds, so a formally empty shell has one too.", "Energies are from the Fermi level, and states are counted down to −12 eV. A shell may have gaps between its marks, so its centre is a mean and needn't be a level. Weight in a distant band can pull a mark far out, and the centre too.", "Densities of states are of both spins, and are converged to about 5%, except beside narrow peaks and in dips. Those at the Fermi level are averaged over about 0.1 eV, so beside a steep edge they take in its tail.", "The rest of the states lies in shells that aren't named, such as most elements' outer s, or in no orbital, as between the atoms. Most metals' empty p shells aren't projected on, so their neighbours' counts and shares take in part of that weight.", "These states are calculated without spin–orbit coupling, which would split Au 5d."], "values": {"filled_shells": {"Pd 4d": {"electrons_per_atom": 9.5, "centre_eV": -2.4, "lower_mark_eV": -4.4, "upper_mark_eV": -0.7}, "Au 5d": {"electrons_per_atom": 9.7, "centre_eV": -4.51, "lower_mark_eV": -5.4, "upper_mark_eV": -1.8}}, "states_at_the_fermi_level_per_eV_per_atom": 0.43, "mean_states_per_eV_per_atom_in_ranges_from_the_fermi_level": {"−1.5 to 0 eV": 1.38, "−0.3 to 0 eV": 0.7, "0 to 0.3 eV": 0.26, "0 to 1.5 eV": 0.3}, "shares_at_the_fermi_level_percent": {"Pd 4d": 78, "Au 5d": 2, "the rest": 20}, "states_at_the_fermi_level_per_eV_per_atom_of_its_element": {"Pd 4d": 0.5, "Au 5d": 0.078}}, "structure": {"cell": {"a": 8.31, "c": 4.029}, "sites": [["Mg", "4f", 0.3281, 0.3281, 0], ["Pd", "4g", 0.3363, 0.6637, 0], ["Pd", "8i", 0.0009, 0.6648, 0], ["Au", "2a", 0, 0, 0]], "relaxed_in": "r²SCAN", "starting_structure": "a calculated one from the Alexandria database"}, "ground_state": {"method": "r²SCAN", "program": "our DFT code", "energy_above_hull_meV_per_atom": 0, "magnetic_order": "none"}, "notes_on_the_results": {"notes": ["Within 1.5 eV of the Fermi level the density of states, per eV and atom and averaged over about 0.1 eV, is highest (1.90) at −1.10 eV. Within 1.5 eV of the Fermi level it is lowest (0.25) at +0.15 eV."]}, "run_times": {"this_property": ["Our DFT code, r²SCAN single point with density of states (18 atoms, 225 k-points, 1,024-point k-mesh for the density of states): 29 s on 16 vCPUs (AMD EPYC)."]}}